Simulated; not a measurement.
{"formula": "GaVS2", "space_group": "P-6m2", "property": "optical response and colour of a metal", "method": {"name": "r²SCAN", "program": "dft", "known_error": "In our tests on 21 metals, its reflectance near 633 nm missed the measured one by 4 percentage points in the median, but by 19 to 28 in copper, TiN and AuAl₂, and in an earlier test by 38 in VN."}, "notes": ["The spectrum is that of independent particles, without local fields or spin–orbit coupling. The free electrons' damping isn't calculated, but taken as 0.1 eV. The transitions between bands are smeared by 0.1 eV, and their lifetimes, which would smooth peaks and dips, are left out.", "A reflectance is a flat surface's at normal incidence, and the colour is that of its mirror reflection in daylight. They and ε are means over polarisations. The film is free-standing and has that mean ε, and the sunlight is AM1.5G. The sphere is far smaller than the wavelength, and a value for a range is a mean over photon energy.", "The lowest plasmon is taken as the first energy at which ε₁ rises through zero with an ε₂ under 2, or under 5 if that zero is sharp. The strongest peak of energy loss can lie far higher."], "structure": {"cell": {"a": 3.141, "c": 8.096}, "sites": [["Ga", "1a", 0, 0, 0], ["V", "1d", "1/3", "2/3", 0.5], ["S", "2g", 0, 0, 0.32]], "relaxed_in": "r²SCAN", "starting_structure": "a guess, made by putting other elements into a structure that a learned potential had relaxed, and scaling its cell"}, "values": {"unscreened_plasma_energy_of_free_electrons_eV": 2.81, "least_unscreened_plasma_energy_over_polarisations_eV": 2.4, "polarisation_of_plasmon_and_onset": "across c", "lowest_plasmon_eV": 3.1, "interband_onset_eV": null, "width_of_clear_window_above_plasmon_eV": 0.0, "reflectance_percent": {"450 nm": 59, "550 nm": 51, "633 nm": 50, "650 nm": 51}, "permittivity_at_633_nm": {"ε1": 3.7, "ε2": 18}, "interband_ε2": {"0.5 eV": 52, "0.75 eV": 41, "1 eV": 34, "1.25 eV": 19, "1.5 eV": 13, "2 eV": 17, "3 eV": 7.6, "5 eV": 10}, "colour_CIELAB": {"L*": 77, "a*": -2, "b*": -6, "C*": 6}, "sunlight_absorbed_by_an_opaque_piece_percent": 48, "daylight_through_a_10_nm_film_percent": 26, "width_of_hyperbolic_range_eV": 0.0, "absorption_of_a_small_sphere_in_water_um2_per_um3": {"400 to 700 nm": 19, "700 to 1350 nm": 5.6}, "mean_interband_ε2_from_800_to_2500_nm": 31}, "ground_state": {"method": "r²SCAN", "program": "dft", "energy_above_hull_meV_per_atom": 264, "magnetic_order": "none"}, "notes_on_the_results": {"notes": ["The free electrons' plasma energy is 2.81 eV (3.0 across c and 2.4 along c). The plasmon is given for light polarised across c, where the crystal conducts best. That polarisation's ε₁ first rises through zero at 0.33 eV, but with an ε₂ of 72 that is too damped to count as a plasmon. The lowest zero that is sharp, or has little loss, is the plasmon at 3.10 eV. By axis, the lowest plasmons are: 3.10 eV (a zero at 0.33 eV is too damped) across c and none under 8 eV (a zero at 0.47 eV is too damped) along c.", "Up to 8 eV, the mean ε₂ of the transitions between bands has local peaks of 53 at 0.6 eV, 19 at 1.9 eV, 14 at 4.2 eV and 12 at 5.2 eV. For light polarised across c, the ε₂ of the transitions between bands is already over 1 at 0.3 eV, the lowest energy that is looked at, so no onset is given. It is over 1 at the plasmon, so no clear window, in which it would stay under 1, opens there.", "At 633 nm, by axis, ε is −0.59 + 21i across c and 12 + 12i along c. Depending on the polarisation, it reflects 55% across c and 40% along c, a contrast of 15 points.", "Between 0.5 and 5 eV, a small sphere of it in water absorbs with its most prominent peak at 2.96 eV, where its cross-section for each volume is 53 μm² per μm³ and ε is −2.8 + 4.3i for the polarisation that absorbs most. The sphere's plasmon needs ε₁ near −3.5 and a small ε₂.", "From 4.09 eV to 5.21 eV, ε₁ is negative for one polarisation and positive for another, and that is the widest of several such stretches. But to count as hyperbolic it has to be larger in size than ε₂ in both, and no such range is 0.05 eV wide. Within that stretch it comes nearest at 4.60 eV, where ε is −3.2 + 8.1i across c and 5.1 + 13i along c."]}, "run_times": {"this_property": ["r²SCAN single point with independent-particle optics (4 atoms, 1,176 k-points, 47 bands, k·p interpolation between the k-points): 43 s on 4 vCPUs (AMD EPYC)."]}}